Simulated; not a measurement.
{"formula": "NbNi2Ru", "space_group": "P4/mmm", "property": "Bader charges", "method": {"name": "r²SCAN, with Bader's analysis of the density", "program": "our DFT code", "known_error": "In our tests on over 100 crystals, our DFT code's and VASP's mean charges of an element differed by 0.01 e in the median, and by about 0.3 e at most, in perchlorates, where our DFT code's match a calculation with all the electrons."}, "notes": ["A Bader charge is not an oxidation state: in a salt it's usually smaller, and in an alloy it also counts how the atoms share the space.", "Our own script averages the atoms' charges, and gives any maximum of the density on a bond between two like atoms of a non-metal or metalloid to those atoms.", "Electrons between the atoms, as in an electride, count as an atom's unless the density has a maximum there."], "caution": "The crystal's structure or ground state is in some doubt; see the notes after the results.", "values": {"mean_charges_e": {"Nb": 1.3, "Ni": -0.33, "Ru": -0.63}, "mean_basin_volumes_Å3": {"Nb": 12.1, "Ni": 11.9, "Ru": 15.7}}, "structure": {"cell": {"a": 3.666, "c": 3.841}, "sites": [["Nb", "1a", 0, 0, 0], ["Ni", "2e", 0, 0.5, 0.5], ["Ru", "1c", 0.5, 0.5, 0]], "relaxed_in": "r²SCAN", "starting_structure": "a calculated one from the Alexandria database"}, "ground_state": {"method": "r²SCAN", "program": "our DFT code", "energy_above_hull_meV_per_atom": 0, "magnetic_order": "ferromagnetic"}, "notes_on_the_results": {"notes": ["The remaining notes are on the crystal's structure and ground state.", "DFT often gives a metal weak moments that the real one lacks, so this one's may not be real."]}, "run_times": {"this_property": ["Our DFT code, r²SCAN single point with Bader charges (4 atoms, 3,888 k-points, spin-polarised): 97 s on 4 vCPUs (AMD EPYC)."]}}